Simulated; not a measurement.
{"formula": "BiCu2AlS4", "space_group": "I-42m", "property": "relaxed structure and formation energy", "method": {"name": "r²SCAN", "program": "dft", "known_error": "On compounds other than oxides and halides in our tests, it missed measured formation enthalpies by 0.06 eV per atom and volumes by 1.6% on average. Its competing phases and elements may have used any of our builds. Put on one zero, their energies agreed within 0.13 meV per atom in nine of ten, but about one magnetic run in fifty ended in another state."}, "notes": ["A learned potential took the relaxation's first steps, and DFT finished it. No distortion of lower symmetry was looked for, except any that an order of spins or orbitals brings, so the crystal may be unstable against one.", "The values with spin–orbit coupling rest on a further run, with no atom moved. All the others leave it out. In our tests on four compounds of Pb, formation energies lay 0.12 eV per atom below measured enthalpies on average without the coupling, and 0.03 below with it.", "The hull is built from a list of measured and predicted phases of these elements, in the same method. Most of those were relaxed by a learned potential and then loosely by DFT, which in a few left the potential's cell as it was.", "In our tests the cohesive energies of 22 transition metals missed by 0.4 eV per atom on average, and a compound carries its elements' errors in proportion.", "Without spin–orbit coupling, which lowers free atoms of Tl, Pb, Bi and Po, the cohesive energy is too high.", "Our list of phases has no other structure of this formula, so none was compared.", "Its two gaps alone don't show whether spin–orbit coupling has inverted the bands.", "r²SCAN puts Cu's and Ag's filled d levels too high, so such a compound's gap is typically 0.6 to 1.1 eV too narrow, and can close.", "With spin–orbit coupling a gap in r²SCAN is usually too narrow, unless the bands are inverted, so it needn't be nearer the real one than the gap without."], "structure": {"cell": {"a": 5.666, "c": 10.477}, "sites": [["Bi", "2a", 0, 0, 0], ["Cu", "4d", 0, 0.5, 0.25], ["Al", "2b", 0, 0, 0.5], ["S", "8i", 0.2152, 0.2152, 0.3604]], "relaxed_in": "r²SCAN", "before_relaxation": {"source": "a calculated one from the Alexandria database", "space_group": "I-42m", "cell": {"a": 5.685, "c": 10.618}, "sites": [["Bi", "2a", 0, 0, 0], ["Cu", "4d", 0, 0.5, 0.25], ["Al", "2b", 0, 0, 0.5], ["S", "8i", 0.2155, 0.2155, 0.3607]]}}, "values": {"formation_energy_eV_per_atom": -0.595, "energy_above_hull_meV_per_atom": 71, "cohesive_energy_eV_per_atom": 3.78, "band_gap_eV": 0.71, "gap_is_direct": false, "least_direct_gap_eV": 0.9, "density_g_per_cm3": 4.85, "volume_Å3_per_atom": 21.02, "magnetic_order": "none", "formation_energy_with_spin_orbit_eV_per_atom": -0.563, "band_gap_with_spin_orbit_eV": 0.34, "least_direct_gap_with_spin_orbit_eV": 0.66, "dimensions_of_bonding": 3, "is_polar": false, "nearest_neighbours_Å": {"Al–S": 2.26, "Cu–S": 2.33, "Bi–S": 2.71}, "neighbours": {"Bi": "4 S at 2.71 Å [BiS₄ tetrahedron, angles 107 to 115°]", "Cu": "4 S at 2.33 Å [CuS₄ tetrahedron, angles 104 to 120°]", "Al": "4 S at 2.26 Å [AlS₄ tetrahedron, angles 99 to 115°]", "S": "1 Al at 2.26 Å, 2 Cu at 2.33 Å and 1 Bi at 2.71 Å"}, "shortest_distances_of_other_pairs_Å": {"Bi–Cu": 3.86, "Cu–Al": 3.86}, "lowest_mixture_of_other_formulas": [{"formula": "CuAlS2", "space_group": "I-42d", "share_of_atoms": 0.5, "formation_energy_eV_per_atom": -0.971, "structure_is_from": "the Materials Project"}, {"formula": "BiCuS2", "space_group": "Pnma", "share_of_atoms": 0.5, "formation_energy_eV_per_atom": -0.361, "structure_is_from": "the Materials Project"}], "energy_above_that_mixture_meV_per_atom": 71}, "notes_on_the_results": {"notes": ["Through its 4 S, Bi shares corners with 8 Cu and 4 Al. Through its 4 S, Cu shares corners with 4 Bi, 4 Cu (Cu–S–Cu 119°) and 4 Al. Through its 4 S, Al shares corners with 4 Bi and 8 Cu.", "The formation energy is relative to rhombohedral Bi, fcc Cu, fcc Al and orthorhombic S₈.", "No moments survive from a start with parallel spins.", "The band gap is indirect, from the zone-boundary point k = (0.5, 0, 0.5) to the zone-boundary point k = (0, 0, 1). The least direct gap lies at Γ. Here k is in the reciprocal axes of the conventional cell."]}, "run_times": {"relaxation_and_ground_state": ["The learned potential PET-MAD, first guess at the structure, which DFT may not use (8 atoms): 14 s on 4 vCPUs (AMD EPYC).", "r²SCAN single point, 4 runs (8 atoms): from 7 s (75 k-points) to 15 s (245 k-points) on 4 vCPUs (AMD EPYC), summing to 44 s.", "r²SCAN relaxation (8 atoms, 5×5×5 k-mesh, 6 steps): 11 s on 4 vCPUs (AMD EPYC).", "r²SCAN single point with band energies, 2 runs (8 atoms, 147 k-points): 12 s (bands at 29 k-points) and 15 s (bands at 92 k-points) on 4 vCPUs (AMD EPYC).", "r²SCAN+SOC single point with band energies (8 atoms, 75 k-points, bands at 8 k-points): 17 s on 4 vCPUs (AMD EPYC).", "r²SCAN+SOC single point with band energies (8 atoms, 75 k-points, with a search for the band edges over many further k-points): 12 s on 16 vCPUs (AMD EPYC).", "Together these used 11 vCPU-minutes."]}}